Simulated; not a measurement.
{"formula": "RbBiMo2O8", "space_group": "P2_1/c", "property": "electric field gradients and quadrupole couplings", "method": {"name": "r²SCAN", "program": "dft", "known_error": "In our tests on 74 crystals, 83 quadrupole couplings of various elements lay typically 10% from the measured ones, and within 25% four times in five, though small ones can be far off."}, "notes": ["The gradients are for atoms at rest. Vzz is the tensor's principal value of largest size. A coupling is the size of eQVzz/h, for the isotope's tabulated quadrupole moment Q (Stone, IAEA, INDC(NDS)-0833, 2021, and for Bi arXiv:2503.19488). A site's number counts its element's sites in the structure's order. The gradients are calculated with harder PAW data than usual, which can change the gradients at elements other than Bi by about a tenth.", "Spin–orbit coupling is left out, which can move the gradients at and beside Bi. In our tests it moved some heavy elements' by next to nothing, and Bi's in Bi₂Se₃ by over half.", "The remaining notes are on the crystal's structure and ground state.", "With spin–orbit coupling a gap in r²SCAN is usually too narrow, so it needn't be nearer the real one than the gap without."], "caution": "Some of these results are doubtful; see the notes after them.", "structure": {"cell": {"a": 11.7, "b": 12.078, "c": 5.275, "beta": 92.16}, "sites": [["Rb", "4e", 0.1194, 0.1256, 0.4837], ["Bi", "4e", 0.3796, 0.6225, 0.993], ["Mo", "4e", 0.1577, 0.6462, 0.499], ["Mo", "4e", 0.3852, 0.1135, 0.9784], ["O", "4e", 0.0626, 0.7256, 0.6716], ["O", "4e", 0.0806, 0.5526, 0.3182], ["O", "4e", 0.2323, 0.5631, 0.7392], ["O", "4e", 0.2767, 0.195, 0.0852], ["O", "4e", 0.2765, 0.7094, 0.317], ["O", "4e", 0.3223, 0.0261, 0.7386], ["O", "4e", 0.4497, 0.0387, 0.2453], ["O", "4e", 0.4944, 0.1974, 0.8474]], "relaxed_in": "r²SCAN", "starting_structure": "a calculated one from the Materials Project"}, "values": {"sites": {"Rb": {"Vzz_1e21_V_per_m2": 3.6, "asymmetry": 0.88, "isotope": "87Rb", "quadrupole_coupling_size_MHz": 11.6, "highest_NQR_line_MHz": 6.52}, "Bi": {"Vzz_1e21_V_per_m2": -8.84, "asymmetry": 0.98, "isotope": "209Bi", "quadrupole_coupling_size_MHz": 90.2, "highest_NQR_line_MHz": 13.8}, "Mo1": {"Vzz_1e21_V_per_m2": -11.1, "asymmetry": 0.34, "isotope": "95Mo", "quadrupole_coupling_size_MHz": 5.89, "highest_NQR_line_MHz": 1.73}, "Mo2": {"Vzz_1e21_V_per_m2": 3.39, "asymmetry": 0.82, "isotope": "95Mo", "quadrupole_coupling_size_MHz": 1.81, "highest_NQR_line_MHz": 0.492}, "O1": {"Vzz_1e21_V_per_m2": 2.29, "asymmetry": 0.74, "isotope": "17O", "quadrupole_coupling_size_MHz": 1.42, "highest_NQR_line_MHz": 0.392}, "O2": {"Vzz_1e21_V_per_m2": -2.14, "asymmetry": 0.2, "isotope": "17O", "quadrupole_coupling_size_MHz": 1.33, "highest_NQR_line_MHz": 0.395}, "O3": {"Vzz_1e21_V_per_m2": 4.91, "asymmetry": 0.44, "isotope": "17O", "quadrupole_coupling_size_MHz": 3.04, "highest_NQR_line_MHz": 0.88}, "O4": {"Vzz_1e21_V_per_m2": 1.0, "asymmetry": 0.55, "isotope": "17O", "quadrupole_coupling_size_MHz": 0.616, "highest_NQR_line_MHz": 0.175}, "O5": {"Vzz_1e21_V_per_m2": -4.0, "asymmetry": 0.87, "isotope": "17O", "quadrupole_coupling_size_MHz": 2.48, "highest_NQR_line_MHz": 0.67}, "O6": {"Vzz_1e21_V_per_m2": 4.6, "asymmetry": 0.49, "isotope": "17O", "quadrupole_coupling_size_MHz": 2.85, "highest_NQR_line_MHz": 0.819}, "O7": {"Vzz_1e21_V_per_m2": -3.95, "asymmetry": 0.53, "isotope": "17O", "quadrupole_coupling_size_MHz": 2.44, "highest_NQR_line_MHz": 0.699}, "O8": {"Vzz_1e21_V_per_m2": 2.8, "asymmetry": 0.68, "isotope": "17O", "quadrupole_coupling_size_MHz": 1.73, "highest_NQR_line_MHz": 0.484}}}, "ground_state": {"method": "r²SCAN", "program": "dft", "energy_above_hull_meV_per_atom": 0, "magnetic_order": "none"}, "notes_on_the_results": {"notes": ["By Löwdin's projections, Bi's p orbital along the axis of Vzz holds 0.49 electrons, and the two across it 0.49 each on average. These counts move charge from anions to cations, so they compare only between sites with like neighbours, and to about 0.03 electron. In our tests an imbalance of under 0.2 electron followed the gradient poorly.", "Where the asymmetry is near 1, Vzz's sign and axis say little.", "The remaining notes are on the crystal's structure and ground state.", "The ground state's band edges weren't searched for again with spin–orbit coupling, so its gap with that may be too wide.", "Without spin–orbit coupling, a wide gap in r²SCAN of an oxide of Bi is typically within about 10% of the measured edge of absorption."]}, "run_times": {"this_property": ["r²SCAN single point with electric field gradients (48 atoms, 63 k-points, 800 eV cutoff): 87 s on 16 vCPUs (AMD EPYC).", "r²SCAN single point (48 atoms, 63 k-points): 46 s on 16 vCPUs (AMD EPYC).", "Together these used 35 vCPU-minutes."]}}